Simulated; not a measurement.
{"formula": "V2PdN", "space_group": "R3m", "property": "plasma frequency and Fermi velocity", "method": {"name": "r²SCAN", "program": "The DFT code and BoltzTraP2 26.3.1", "known_error": "In our tests on 28 metals, its plasma frequencies missed the measured ones by 13% in the median and were mostly too high, most of all in the magnets Fe and FeSn, at 1.7 and 2.6 times the measured."}, "notes": ["BoltzTraP2 interpolated the bands from 515 irreducible k-points. The sums over the Fermi surface are at 300 K, without spin–orbit coupling. The plasma frequency is Drude's, unscreened. All electrons are taken to have one mean free path λ, which isn't calculated. Correlations that make electrons heavier are left out."], "structure": {"cell": {"a": 2.863, "c": 19.437}, "sites": [["V", "3a", 0, 0, 0], ["V", "3a", 0, 0, 0.2217], ["Pd", "3a", 0, 0, 0.4436], ["N", "3a", 0, 0, 0.6106]], "relaxed_in": "r²SCAN", "starting_structure": "a calculated one from the Alexandria database"}, "values": {"plasma_frequency_eV": 3.83, "rms_fermi_velocity_1e5_m_per_s": 3.38, "resistivity_times_mean_free_path_1e-16_ohm_m2": 11.8, "lowest_plasma_frequency_eV": 3.02, "highest_plasma_frequency_eV": 4.17, "resistivity_times_mean_free_path_along_best_axis_1e-16_ohm_m2": 10.1, "resistivity_times_mean_free_path_along_worst_axis_1e-16_ohm_m2": 18.0}, "ground_state": {"method": "r²SCAN", "program": "dft", "energy_above_hull_meV_per_atom": 77, "magnetic_order": "none"}, "notes_on_the_results": {"notes": ["The plasma frequency is 4.17 eV in the ab plane and 3.02 along c, with a root mean square of 3.83. On their own k-mesh, these sums have 0.56 states per eV and atom at the Fermi level.", "The resistivity times λ is 10.1 × 10⁻¹⁶ Ω m² in the ab plane and 18.0 along c, with a harmonic mean of 11.8."]}, "run_times": {"this_property": ["r²SCAN single point with band energies, 3 runs (4 atoms, 968 k-points): from 19 s (bands at 198 k-points) to 30 s (bands at 515 k-points) on 4 vCPUs (Intel Xeon), summing to 73 s.", "BoltzTraP2, band interpolation and Boltzmann transport, 2 runs (4 atoms, 5 bands): 4 s (198 irreducible k-points) and 4 s (515 irreducible k-points) on 4 vCPUs (AMD EPYC).", "Together these used 5.4 vCPU-minutes."]}}